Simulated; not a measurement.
{"material": "amorphous Ge₃₇Sb₁₇Te₄₆", "family": "chalcogenide glasses", "design": {"Ge": 37, "As": 0, "Sb": 17, "Si": 0, "Ga": 0, "chalcogens": {"Te": 100}}, "nominal_atomic_percent": {"Ge": 37, "Sb": 17, "Te": 46.0}, "method": "A learned potential (a NEP fitted to r²SCAN-D3) cooled 16 melts of about 400 atoms from 1400 K at 0.5 K/ps in LAMMPS. The melts were cooled under 0.1 GPa, which was then released. The densities and neighbours are the potential's, at 300 K, over the 15 that stayed amorphous. The mean coordination counts an atom's neighbours, which lie within 1.18 times the sum of the covalent radii. The neighbours are counted in the same way. The rest are means over small cells, which the potential quenched faster. r²SCAN-D3 in the DFT code relaxed the atoms without spin, in a cell whose volume the potential had set, and HSE06 was run on the result. A gap lies between a cell's highest filled and lowest empty levels at Γ. The gap without tail states leaves about four orbitals per hundred atoms out of each band. The formation energy is from the elements' crystals, with no correction. The quench is many orders of magnitude faster than any real melt's, and the glass has no hydrogen or pores, so a deposited film may be denser or lighter. This composition may crystallise or unmix when it is really melted. In tests r²SCAN-D3 lowered the potential's resting cells by 20 to 75 meV/atom, so the potential's structures are approximate.", "check_against_measurements": {"summary": "This method's density was compared with 44 bulk chalcogenide glasses. It was 5% low on average and 12% low at worst, and a change between any two was off by 4.4% (root mean square). Between like glasses of one series it did no better than keeping the volume of an atom constant. The error follows the composition, for a reason that is unchecked. Ge–As–Se glasses with at most 25% Ge and at least 60% Se were 6 to 10% too light and GeS₂ 12%, while selenides with 33 to 40% Ge were within 2%, glasses with Ga within about 3%, and tellurides 0 to 5% too light. The number density is the same quantity over the known mean mass, so it has the same errors. No deposited film was compared, and nor was any gap, formation energy or coordination number.", "properties": {"density": {"bar": "met", "least_change_taken_as_resolved": "13%"}, "number density": {"bar": "met", "least_change_taken_as_resolved": "13%"}}}, "density_g_per_cm3": {"mean": 5.61, "standard_error": 0.013}, "atoms_per_nm3": {"mean": 31.79, "standard_error": 0.071}, "mean_coordination": {"mean": 3.182, "standard_error": 0.01}, "formation_energy_ev_per_atom": {"mean": 0.051, "standard_error": 0.005}, "r2scan_gap_ev": {"mean": 0.473, "standard_error": 0.057}, "r2scan_gap_without_tail_states_ev": {"mean": 0.97, "standard_error": 0.024}, "hse06_gap_ev": {"mean": 0.68, "standard_error": 0.078}, "hse06_gap_without_tail_states_ev": {"mean": 1.231, "standard_error": 0.034}, "each_glass_density_g_per_cm3": [5.633, 5.668, 5.656, 5.614, 5.572, 5.597, 5.595, 5.671, 5.591, 5.604, 5.484, 5.56, 5.659, 5.63, 5.609], "neighbours": {"Ge": {"Ge": {"number": 1.023, "distance_angstrom": 2.533}, "Sb": {"number": 0.415, "distance_angstrom": 2.753}, "Te": {"number": 2.315, "distance_angstrom": 2.754}}, "Sb": {"Ge": {"number": 0.903, "distance_angstrom": 2.753}, "Sb": {"number": 0.7, "distance_angstrom": 2.969}, "Te": {"number": 1.929, "distance_angstrom": 2.972}}, "Te": {"Ge": {"number": 1.862, "distance_angstrom": 2.754}, "Sb": {"number": 0.713, "distance_angstrom": 2.972}, "Te": {"number": 0.019, "distance_angstrom": 3.071}}}, "small_cells": {"asked": 6, "relaxed": 6, "with_hse06": 6, "whose_relaxation_ended_early": 0, "with_crystalline_order": 0}, "run_times": ["a learned potential's quench at 0.5 K/ps in LAMMPS, 4 melts to a run, 4 runs (400 atoms): 6,137 to 6,514 s each on 4 vCPUs (AMD EPYC).", "a learned potential's quench of 6 small cells in LAMMPS (81 atoms): 255 s on 4 vCPUs (AMD EPYC).", "r²SCAN-D3 relaxation, 6 runs (81 to 83 atoms): 130 to 471 s each on 16 vCPUs (AMD EPYC, Intel Xeon).", "r²SCAN-D3 single point, 6 runs (81 to 83 atoms): 12 to 23 s each on 16 vCPUs (AMD EPYC, Intel Xeon).", "HSE06 single point, 6 runs (81 to 83 atoms): 29 to 49 s each on 16 vCPUs (AMD EPYC, Intel Xeon)."]}